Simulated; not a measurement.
{"formula": "Na5Er4Si4O16F", "space_group": "I-4", "property": "band gap under pressure", "method": {"name": "r²SCAN, from cells of slightly less and more volume with the shape and atoms relaxed, at 0 K", "program": "our DFT code", "known_error": "In our tests of r²SCAN on nine mostly stiff crystals without moments, the gap's dE/d ln V was on average 1.0 eV from the measured one and its dE/dP 7 meV per GPa, though a soft crystal's error per GPa can be many times that; none of those tests used our PAW files with 4f in the core."}, "notes": ["With 4f held in the core, the band edges are those of the other electrons, and the real crystal may have a 4f level between them.", "The remaining notes are on the crystal's structure and ground state.", "Er is calculated as trivalent, with its 4f electrons held in the core, so their moment and levels are left out. Its PAW file is pslibrary's, regenerated with an added f projector that was set by agreement with VASP.", "The gap in r²SCAN is usually too narrow, but the 4f levels that are left out, above all Pr's and Tb's, can really lie inside a wide gap, and make the real one narrower still."], "values": {"gap_slope_with_pressure_meV_per_GPa": 59.4, "gap_slope_with_log_volume_eV": -7.33, "least_direct_gap_slope_with_log_volume_eV": -7.67, "hydrostatic_bulk_modulus_GPa": 123}, "structure": {"cell": {"a": 11.449, "c": 5.369}, "sites": [["Na", "2a", 0, 0, 0], ["Na", "8g", 0.0893, 0.3948, 0.4911], ["Er", "8g", 0.1151, 0.8185, 0.4755], ["Si", "8g", 0.1043, 0.2469, 0.9884], ["O", "8g", 0.0331, 0.2057, 0.7409], ["O", "8g", 0.0489, 0.1852, 0.2339], ["O", "8g", 0.1107, 0.3882, 0.016], ["O", "8g", 0.2038, 0.7623, 0.0709], ["F", "2b", 0, 0, 0.5]], "relaxed_in": "r²SCAN", "starting_structure": "a calculated one from the Materials Project"}, "ground_state": {"method": "r²SCAN", "program": "our DFT code", "energy_above_hull_meV_per_atom": 3, "band_gap_eV": 5.72, "magnetic_order_without_4f_moments": "none"}, "notes_on_the_results": {"notes": ["With 2% less and more volume (steps of 0.02 in ln V), and the shape and atoms relaxed, the pressure changes by +2.58 and −2.35 GPa, which is a bulk modulus of 123 GPa. Each 1% of volume changes a by 0.35% and c by 0.29%.", "The r²SCAN gap changes by +148 meV when squeezed and by −146 meV when stretched, so dE/d ln V is −7.33 eV and dE/dP is 59.4 meV per GPa.", "The least direct gap changes by +155 meV when squeezed and by −152 meV when stretched, so its dE/d ln V is −7.67 eV and its dE/dP is 62.3 meV per GPa."]}, "run_times": {"this_property": ["Our DFT code, r²SCAN relaxation in a fixed cell, 5 runs (30 atoms, 160 k-points): from 32 s (2 steps) to 54 s (5 steps) on 16 vCPUs (AMD EPYC), summing to 3.5 min.", "Our DFT code, r²SCAN single point with band energies, 3 runs (30 atoms, 24 k-points): from 13 s (bands at 18 k-points) to 16 s (bands at 40 k-points) on 16 vCPUs (AMD EPYC), summing to 45 s.", "Together these used 68 vCPU-minutes."]}}